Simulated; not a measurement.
{"formula": "CdSnP2", "space_group": "I-42d", "property": "vacancy", "of": {"defect": "Cd vacancy", "charge": 0}, "method": {"name": "r²SCAN+rVV10 supercell, relaxed in a fixed cell", "program": "dft", "known_error": "In 25 pure metals the vacancy's energy was 0.3 eV from the measured one on average and up to 1.1 eV off, and five vacancies other than O's in compounds with a gap were 0.2 to 1.1 eV too low; no alloy or metallic compound was checked, and of magnetic compounds only two oxides, whose O vacancies were 0.3 and 0.9 eV too high."}, "notes": ["It is in a supercell of 64 atoms that repeats every 11.8 Å.", "In the compound the chemical potential of Cd is at most its element's, and wherever it is lower, the vacancy costs less by as much.", "This functional tends to spread holes that may really be localised, with a distortion and a deep level, and no starting structure was made to localise a single one.", "Only the neutral defect was calculated, though in a crystal with a gap a charged one may cost less.", "The values leave out spin–orbit coupling."], "caution": "Some of these results are doubtful; see the notes after them.", "structure": {"cell": {"a": 5.91, "c": 11.553}, "sites": [["Cd", "4a", 0, 0, 0], ["Sn", "4b", 0, 0, 0.5], ["P", "8d", 0.2571, 0.25, 0.125]], "relaxed_in": "r²SCAN+rVV10", "starting_structure": "a calculated one from the Materials Project"}, "values": {"formation_energy_with_its_atom_put_in_its_element_eV": 2.91, "the_same_with_no_atom_moved_eV": 3.52, "element_as": "hcp Cd (space group P6_3/mmc)", "change_of_net_moment_muB": 0.0}, "ground_state": {"method": "r²SCAN+rVV10", "program": "dft", "energy_above_hull_meV_per_atom": 0, "magnetic_order": "none"}, "notes_on_the_results": {"notes": ["Relaxing moves the nearest atoms: 4 P by 0.30 Å inwards.", "The crystal's gap in r²SCAN+rVV10 is 0.81 eV, and the vacancy leaves 2.0 holes in the valence band or near it. Electrons or holes crowd the band of so small a cell, and an estimate of that, 0.32 eV, has been taken off the energy. Even so, the vacancy's energy can lie 0.5 eV from a lone one's.", "A learned potential (PET-OMat) gave DFT its first guess, and found no other low minimum by pushing the atoms around this vacancy. From the undistorted crystal, DFT reached the same energy. Two further starting structures for DFT had a new bond between two of the vacancy's anions. Those gave no clearly lower form. Also relaxed: the same site from a starting structure with bonded anions, 0.66 eV higher (its largest move is P's 1.20 Å and its shortest new contact is P–P at 2.34 Å).", "The remaining notes are on the crystal's structure and ground state.", "At its size, the gap in r²SCAN+rVV10 is typically 20 to 40% too narrow, by our tests, and can be under half the real one."]}, "run_times": {"this_property": ["The learned potential PET-OMat, relaxations of a supercell with a vacancy (63 atoms, 1 defect position): 31 s on 16 vCPUs (AMD EPYC).", "r²SCAN+rVV10 relaxation in a fixed cell, 5 runs (9 k-points): from 32 s (63 atoms, 4 steps) to 1.7 min (63 atoms, 9 steps) on 16 vCPUs, summing to 4.9 min.", "r²SCAN+rVV10 single point, 10 runs (63 atoms): from 23 s (9 k-points) to 74 s (9 k-points, spin-polarised) on 16 vCPUs (AMD EPYC), summing to 8.9 min.", "r²SCAN+rVV10 single point (8 atoms, 72 k-points): 6 s on 4 vCPUs (AMD EPYC).", "Together these used 3.8 vCPU-hours.", "Its runs, timed or not, include those on the perfect crystal, but not any shared ones behind its element's energy."]}}